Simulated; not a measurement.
{"formula": "SnB4O7", "space_group": "Pmn2_1", "property": "point defect", "of": {"defect": "interstitial B"}, "method": {"name": "r²SCAN supercell at one k-point, searched from several starting structures in PBEsol, relaxed in VASP, given its energies by single points in our DFT code, corrected for its size, and set against HSE06's band edges", "program": "VASP 6.6.1 for the supercells' structures, with our DFT code for their energies, our DFT code for the band edges and the permittivity, and pydefect 0.10.1 for the correction", "known_error": "This sort of defect wasn't checked systematically, but donors' levels deeper than 0.1 eV were 0.4 eV from measured ones on average, and anion vacancies' 0.6 eV; formation energies were 0.5 eV off for Schottky and Frenkel pairs, nearly all in halides, and a like calculation of neutral oxygen vacancies was 0.8 eV off. All those tests but the oxygen vacancies' had VASP's energies for the supercells, and not our DFT code's. The cells weren't relaxed again in our DFT code, which would usually change the energies only slightly. A capture's relaxation and emission peak are more sensitive to that."}, "notes": ["The remaining notes are on the crystal's structure and ground state.", "The measured crystal that matches it was made under high pressure, and may be only metastable at normal pressure.", "The gap in r²SCAN is typically 20 to 30% too narrow, by our tests."], "caution": "Some of these results are doubtful; see the notes after them.", "values": {"host_band_gap_eV": 4.79, "stable_charges": [3, 2, 1, 0], "further_charges_may_be_stable": true, "transition_levels": [{"charges": "+3/+2", "above_valence_band_eV": 3.0, "below_conduction_band_eV": 1.79}, {"charges": "+2/+1", "above_valence_band_eV": 3.44, "below_conduction_band_eV": 1.35}, {"charges": "+1/0", "above_valence_band_eV": null, "below_conduction_band_eV": null}], "formation_energy_with_fermi_level_at_valence_band_top_eV": {"+3": -2.55, "+2": 0.45, "+1": 3.9, "0": null}, "formation_energy_with_fermi_level_in_mid_gap_eV": 4.64, "growth_for_these_energies": {"favours_the_defect": "most", "chemical_potentials_from_elements_at_0_K_eV": {"B": -1.92}, "in_equilibrium_with": ["elemental Sn", "solid B₂O₃ from the Materials Project"]}, "opposite_growth": {"chemical_potentials_from_elements_at_0_K_eV": {"B": -2.39}, "in_equilibrium_with": ["solid B₂O₃ from the Materials Project", "solid SnO₂ from the Materials Project"], "adds_to_formation_energy_eV": 0.48}, "unpaired_electrons": {"+3": 0, "+2": 1, "+1": 0}, "capture_of_a_carrier": {"charge_before": 2, "captures": "hole", "zero_phonon_line_eV": 3.0, "relaxation_energy_eV": 1.37, "mean_phonon_energy_meV": 85, "huang_rhys_factor": null, "classical_barrier_to_nonradiative_capture_eV": 0.48, "emission_peak_if_radiative_eV": 1.63, "emission_width_at_300_K_eV": 0.84}}, "structure": {"cell": {"a": 10.872, "b": 4.451, "c": 4.237}, "sites": [["Sn", "2a", 0, 0.1705, 0], ["B", "4b", 0.1227, 0.6721, 0.445], ["B", "4b", 0.2489, 0.8238, 0.9143], ["O", "2a", 0, 0.768, 0.3361], ["O", "4b", 0.1382, 0.7273, 0.7744], ["O", "4b", 0.143, 0.3591, 0.3645], ["O", "4b", 0.2189, 0.8713, 0.2684]], "relaxed_in": "r²SCAN", "starting_structure": "a measured one from the Crystallography Open Database"}, "ground_state": {"method": "r²SCAN", "program": "our DFT code", "energy_above_hull_meV_per_atom": 0, "magnetic_order": "none"}, "notes_on_the_results": {"notes": ["Charges from +3 to +1 were calculated, in a supercell of 120 atoms whose images lie 9.6 Å apart. There, at one mean-value k-point, away from Γ, VASP relaxed about 21 defect structures with PBEsol, and then, with r²SCAN, the best at each charge that the defect held. A relaxation stops, often at its first step in the second functional, once it is predicted to gain under 4 meV more in the first or 8 meV in the second, and that gain is counted. One that runs out of steps may have up to 50 meV left. The size correction (after Kumagai and Oba) uses a static permittivity of 13 to 27 by axis.", "Aligned by the mean electrostatic potential, HSE06's valence-band top lies 0.54 eV below r²SCAN's, and its conduction-band bottom 0.20 eV above r²SCAN's, whose gap is 4.05 eV with the supercell's settings. These values leave out spin–orbit coupling, which narrows the ground state's gap by 0.05 eV. Unless it is said below, a deep level stays put while those edges move, so its depth changes by that edge's shift.", "The formation energies and levels are from single points in our DFT code with r²SCAN, at the same k-point, on the structures that VASP relaxed: the perfect cell's and the defect's at charges of +3, +2 and +1. The elements' energies are our DFT code's too, as the chemical potentials are. The structures, the spins, the orbitals that decide which states count, the band masses and the relaxation that follows a capture are VASP's. So are r²SCAN's own gap and band edges above, and the energy by which the perfect crystal traps a carrier, which therefore compares only roughly with the energies here.", "The level (+1/0) isn't settled: at a charge of 0, its electron might trap itself in so polar a crystal, and no distortion that would trap it was calculated. It isn't known whether the defect can turn negative.", "At a charge of +3, it has 3 O at 1.46 Å, and one Sn atom has moved 0.9 Å away from it. At a charge of +2, with one unpaired electron and 70% of the atoms' spin on one Sn and one B, it has 3 O at 1.48 to 1.53 Å, and one Sn atom has moved 0.8 Å away from it. At a charge of +1, it has 3 O at 1.50 to 1.60 Å.", "From its element at 0 K, whatever else that would form, it costs 1.91 eV less.", "At a charge of +2 the defect can capture a hole from the valence-band top, which frees 3.00 eV. The atoms then move, by 3.8 amu^½ Å in mass-weighted distance, and give 1.37 eV to phonons, so the emission peaks at 1.63 eV. Of that relaxation, 0.40 eV is the correction for the cell's size, mostly for the ions' polarisation beyond it. The motion and its forces are only those within the cell. By the forces that set off that motion, the phonons' mean energy is 85 meV, and so the Huang–Rhys factor is 16. That makes the band 0.81 eV wide at half its height in the cold, and 0.84 eV at 300 K. The two states' parabolas cross 0.48 eV up, which is the classical barrier to capture without light. Any error in HSE06's gap passes into these energies. Stiff modes rule the phonons' mean energy, and far softer ones the atoms' motion, so that Huang–Rhys factor can't be trusted. The hole is taken from its band's edge, though by this method it first traps itself in this crystal, by 0.60 eV, which would lower the zero-phonon line by as much. In our tests in GaN, this method's emission peaks were 0.15 to 0.9 eV too low.", "These further numbers aren't settled. With a calculated band mass of 0.66 free-electron masses, a hydrogen-like model would bind the electron at a charge of 0 by roughly 0.028 eV.", "These numbers aren't settled, and are only for information. With the Fermi level at the valence-band top, the formation energy came out at 8.66 eV or less at a charge of 0. A bound isn't a run's energy, but that of the next charge with a weakly bound carrier added.", "O₂ is taken as no richer than at 1000 K and 1 bar, and all else is at 0 K. With the Fermi level less than 0.85 eV above the valence-band top its energy is below zero, so it would form until it had pushed the Fermi level back.", "Each charge's spin was chosen at a k-point that splits degenerate levels, and in PBEsol unless another came close there, so a higher one may be the true one. Only its likeliest places were calculated, so a lower one may have been missed. Only the nearest neighbours are listed, so longer bonds may be left out. HSE06 often makes so wide a gap too narrow, by a few tenths of an eV or, in the widest, by over 2 eV, so levels may lie further from one edge or both than is given, and one just inside the true gap may be missed. The edges' error also passes into the formation energies of charged states, and of those with a shallow or localised carrier.", "The search started with this B in the crystal's open spaces, in a bond, and sharing a site with an atom of each element, though the outermost charges may have begun only in the open spaces. Where that left a charge with several likely forms, r²SCAN relaxed each, and chose among them. A lower form that none of the starts leads to isn't ruled out."]}, "run_times": {"this_property": ["Our DFT code, r²SCAN single point (24 atoms, 60 k-points): 15 s on 4 vCPUs (AMD EPYC).", "Our DFT code, HSE06 single point with band energies (24 atoms, 36 k-points, bands at 1 k-point): 51 s on 16 vCPUs (AMD EPYC).", "Our DFT code, r²SCAN single point with band energies (24 atoms, 147 k-points, bands at 4 k-points): 25 s on 4 vCPUs (AMD EPYC).", "Our DFT code, r²SCAN DFPT Γ-point phonons, permittivity and Born charges with their ground state (24 atoms, 60 k-points, further k-points of its own for the field's response): 56 s on 16 vCPUs (AMD EPYC).", "pydefect, finite-size charge corrections, 29 runs: 2 to 5 s each on 4 vCPUs (AMD EPYC), summing to 1.7 min.", "Our DFT code, r²SCAN single point, 4 runs (1 k-point): from 32 s (121 atoms, charged cell) to 60 s (121 atoms, spin-polarised, charged cell) on 4 vCPUs (Intel Xeon), summing to 2.7 min.", "Its runs, timed or not, include those on the perfect crystal, and any on an element, but not those behind its hull of competing phases."]}}